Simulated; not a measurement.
{"formula": "YCu2Al5", "space_group": "Immm", "property": "Bader charges", "method": {"name": "r²SCAN, with Bader's analysis of the density", "program": "our DFT code", "known_error": "In our tests on over 100 crystals, our DFT code's and VASP's mean charges of an element differed by 0.01 e in the median, and by about 0.3 e at most, in perchlorates, where our DFT code's match a calculation with all the electrons."}, "notes": ["Sites are numbered by element in the order of the structure's list, and are given only where an element's atoms differ by 0.05 e or more.", "A Bader charge is not an oxidation state: in a salt it's usually smaller, and in an alloy it also counts how the atoms share the space.", "Our own script averages the atoms' charges, and gives any maximum of the density on a bond between two like atoms of a non-metal or metalloid to those atoms.", "Electrons between the atoms, as in an electride, count as an atom's unless the density has a maximum there."], "values": {"mean_charges_e": {"Y": 1.66, "Cu": -3.01, "Al": 0.87}, "charges_of_unlike_sites_e": {"Al1": 0.72, "Al2": 0.91}, "mean_basin_volumes_Å3": {"Y": 16.7, "Cu": 26.9, "Al": 12.6}}, "structure": {"cell": {"a": 3.927, "b": 7.174, "c": 9.477}, "sites": [["Y", "2a", 0, 0, 0], ["Cu", "4j", 0.5, 0, 0.2464], ["Al", "2d", 0.5, 0, 0.5], ["Al", "8l", 0, 0.1878, 0.348]], "relaxed_in": "r²SCAN", "starting_structure": "a calculated one from the Alexandria database"}, "ground_state": {"method": "r²SCAN", "program": "our DFT code", "energy_above_hull_meV_per_atom": 12, "magnetic_order": "none"}, "run_times": {"this_property": ["Our DFT code, r²SCAN single point with Bader charges (8 atoms, 720 k-points): 35 s on 4 vCPUs (AMD EPYC)."]}}